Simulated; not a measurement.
{"formula": "Zn7GaAl4", "space_group": "P-3m1", "property": "orbital make-up of the electronic states", "method": {"name": "r²SCAN, with Löwdin's projections of the states", "program": "our DFT code", "known_error": "In our tests on 61 crystals, our DFT code and VASP agreed within 0.05 eV on a centre and 1 point on a share nine times in ten, but another choice of orbitals often changes a share by 10 to 60% of itself, and typically moves a centre by 0.1 eV, or by 0.3 for an early metal's d and 0.7 for a metal's p."}, "notes": ["Our DFT code projects the states on free atoms' orbitals, made orthogonal by Löwdin's method, and our own script averages over energy, so counts and shares are approximate.", "A shell's centre is the mean energy of the middle 80% of its filled states, over all its element's atoms, and its marks are the means around their 10% and 90% points. Its count includes its share of the bonds, so a formally empty shell has one too.", "In our tests against measurement (in arXiv:1505.05245 and arXiv:2007.11150), r²SCAN put the d states of Zn and Cd 1.6 to 3.2 eV too high.", "Energies are from the Fermi level, and states are counted down to −17 eV. A shell may have gaps between its marks, so its centre is a mean and needn't be a level. Weight in a distant band can pull a mark far out, and the centre too.", "Densities of states are of both spins, and are converged to about 5%, except beside narrow peaks and in dips. Those at the Fermi level are averaged over about 0.1 eV, so beside a steep edge they take in its tail."], "caution": "Some of these results are doubtful; see the notes after them.", "values": {"filled_shells": {"Zn 3d": {"electrons_per_atom": 10.0, "centre_eV": -7.95, "lower_mark_eV": -8.5, "upper_mark_eV": -7.5}, "Ga 4s": {"electrons_per_atom": 1.3, "centre_eV": -6.04, "lower_mark_eV": -10.8, "upper_mark_eV": -1.3}, "Ga 4p": {"electrons_per_atom": 2.5, "centre_eV": -4.56, "lower_mark_eV": -9.4, "upper_mark_eV": -0.9}, "Al 3p": {"electrons_per_atom": 2.7, "centre_eV": -4.58, "lower_mark_eV": -9.0, "upper_mark_eV": -1.0}}, "states_at_the_fermi_level_per_eV_per_atom": 0.28, "mean_states_per_eV_per_atom_in_ranges_from_the_fermi_level": {"−1.5 to 0 eV": 0.29, "−0.3 to 0 eV": 0.28, "0 to 0.3 eV": 0.26, "0 to 1.5 eV": 0.31}, "shares_at_the_fermi_level_percent": {"Al 3p": 28, "Ga 4p": 7, "Ga 4s": 3, "Zn 3d": 2, "the rest": 60}, "states_at_the_fermi_level_per_eV_per_atom_of_its_element": {"Zn 3d": 0.01, "Ga 4s": 0.11, "Ga 4p": 0.22, "Al 3p": 0.24}}, "structure": {"cell": {"a": 2.837, "c": 26.176}, "sites": [["Zn", "1a", 0, 0, 0], ["Zn", "2c", 0, 0, 0.2473], ["Zn", "2d", "1/3", "2/3", 0.1667], ["Zn", "2d", "1/3", "2/3", 0.4144], ["Ga", "1b", 0, 0, 0.5], ["Al", "2d", "1/3", "2/3", 0.669], ["Al", "2d", "1/3", "2/3", 0.9167]], "relaxed_in": "r²SCAN", "starting_structure": "a calculated one from the Alexandria database"}, "ground_state": {"method": "r²SCAN", "program": "our DFT code", "energy_above_hull_meV_per_atom": 37, "magnetic_order": "none"}, "notes_on_the_results": {"notes": ["Within 1.5 eV of the Fermi level the density of states, per eV and atom and averaged over about 0.1 eV, is highest (0.35) at +1.40 eV. Within 1.5 eV of the Fermi level it is lowest (0.25) at +0.25 eV.", "The rest of the states lies in shells that aren't named, such as most elements' outer s, or in no orbital, as between the atoms. At the Fermi level it is so large that the named shells are a poor description. Most metals' empty p shells aren't projected on, so their neighbours' counts and shares take in part of that weight."]}, "run_times": {"this_property": ["Our DFT code, r²SCAN single point with density of states (12 atoms, 588 k-points, 2,187-point k-mesh for the density of states): 24 s on 16 vCPUs (AMD EPYC)."]}}